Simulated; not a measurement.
{"material": "amorphous Si₂₁Ge₁₅Te₅₆Se₈", "nominal_atomic_percent": {"Ge": 15.0, "Se": 8.0, "Si": 21.0, "Te": 56.0}, "how_its_cells_were_made": "A learned potential (a NEP) cooled 6 melts of about 100 atoms (starting temperature 1200 K) at 0.7 K/ps, under 0.3 GPa, and another, PET-MAD, annealed them. VASP, in r²SCAN+rVV10 without spin, then relaxed each glass's atoms and volume at 0 K. The melts were cooled under a load, which was chosen to bring six trial glasses near their measured densities. So fast a quench leaves more disorder than a real glass has, and the composition may really crystallise or unmix.", "cells": 6, "density": {"method": "The volume that VASP's r²SCAN+rVV10 gave after the learned potential's quench.", "known_error": "It was about 4% under the measured density in 32 chalcogenide glasses and films.", "g_per_cm3": 4.67}, "thermal_conductivity": {"method": "Calculated by the harmonic theory of Allen and Feldman, in r²SCAN+rVV10 without spin, by our plane-wave PAW DFT code. That relaxed each cell's atoms again at its volume, to 0.003 eV/Å, and found its force constants by perturbation theory, at 300 eV and Γ. They were interpolated to 4×4×4 wavevectors, with the long-ranged forces of the Born charges. A mode's diffusivity sums its couplings to the others by the heat flux, and we gave that sum's delta function a Gaussian's standard deviation of 0.34 to 0.35 meV, which is four spacings of the lower half of the modes. The modes have Bose–Einstein statistics, and the structure is frozen at every temperature. Anharmonicity, the long free paths of sound waves, any electrons' heat and a film's interfaces are left out.", "known_error": "It usually reads low, and it failed its check on changes. For about 35 chalcogenide glasses and films at room temperature, it gave a median of about 0.75 of the measured value, and 0.6 to 1.15 for eight in ten. Most bulk selenides read about 0.7, as did Ge₂Sb₂Te₅, the best-measured film, while one laboratory's films and two Te-rich glasses mostly read high. It followed the changes among bulk Ge–Ga–Se glasses, but among like tellurides it did worse than assuming none. Other temperatures are unchecked, and many such glasses soften or crystallise below 600 K.", "numerical_tests": "In tests on about ten chalcogenide cells, another k-point moved the value at 300 K by up to 4%, and the recommended 500 eV by about 1% at most. Leaving out the Born charges' forces lowered it by 2 to 6%. VASP's force constants, with our own sum, gave 7% more in one cell. Twice the atoms moved GeSe₂'s by −1 ± 3%.", "at_300_k_w_per_m_k": 0.123, "its_standard_error_over_the_cells": 0.003, "by_cell_at_300_k_w_per_m_k": {"1": 0.123, "2": 0.127, "3": 0.125, "4": 0.113, "5": 0.118, "6": 0.131}, "thermal_diffusivity_at_300_k_mm2_per_s": 0.106, "by_temperature_w_per_m_k": {"100 K": 0.114, "150 K": 0.119, "200 K": 0.121, "250 K": 0.122, "300 K": 0.123, "400 K": 0.123, "500 K": 0.124, "600 K": 0.124}}, "minimum_thermal_conductivity": {"method": "Cahill and Pohl's formula, for comparison, with the speeds of sound from Voigt's averages of VASP's r²SCAN+rVV10 elastic constants. For those a learned potential proposed how the ions follow a strain.", "known_error": "It reads high. For about 35 chalcogenides, the value at 300 K was a median 1.3 times the measured one, and 1.1 to 2.1 for eight in ten. Such cells' Young's moduli average about 14% under the measured ones, so the speeds are probably a little low.", "longitudinal_and_transverse_speeds_km_per_s": [2.33, 1.29], "at_300_k_w_per_m_k": 0.26, "at_high_temperature_w_per_m_k": 0.26}, "thermodynamics": {"method": "Our harmonic sums over the same r²SCAN+rVV10 modes of our DFT code, at constant volume.", "known_error": "They weren't checked against measurements. They leave out anharmonicity, expansion, the glass transition and the configurational entropy.", "heat_capacity_j_per_g_k": {"100 K": 0.182, "150 K": 0.213, "200 K": 0.23, "250 K": 0.241, "300 K": 0.247, "400 K": 0.254, "500 K": 0.257, "600 K": 0.259}, "vibrational_entropy_at_300_k_j_per_k_and_mole_of_atoms": 42.0, "zero_point_energy_mev_per_atom": 28.3}, "vibrations": {"method": "Our sums over the same harmonic r²SCAN+rVV10 modes and Allen–Feldman diffusivities of our DFT code, with the cells pooled. A participation ratio is 1 where all atoms share a mode's energy equally.", "known_error": "They weren't checked against measurements. In four cells of various glasses, VASP's wavenumbers agreed within about 5 cm⁻¹ (root mean square). So small a cell describes the lowest band poorly, and overstates a localised mode's participation ratio.", "columns": ["per cent of the modes", "their mean diffusivity in mm²/s", "per cent of the conductivity at 300 K", "their mean participation ratio at Γ", "per cent of the infrared intensity at Γ, by the Born charges of every cell"], "by_wavenumber_per_cm": {"0 to 50": [18.7, 0.282, 53.0, 0.37, 2.0], "50 to 100": [29.7, 0.129, 38.0, 0.38, 6.0], "100 to 150": [13.6, 0.033, 4.4, 0.19, 7.3], "150 to 200": [11.0, 0.012, 1.3, 0.08, 9.0], "200 to 250": [6.3, 0.008, 0.4, 0.05, 9.7], "250 to 300": [1.7, 0.004, 0.1, 0.03, 4.6], "300 to 350": [7.3, 0.02, 1.2, 0.05, 29.5], "350 to 400": [8.2, 0.024, 1.5, 0.06, 25.3], "400 to 450": [2.4, 0.005, 0.1, 0.04, 5.6], "450 to 500": [1.0, 0.002, 0.0, 0.03, 0.6], "500 to 550": [0.2, 0.0, 0.0, 0.02, 0.3]}}, "dielectric_response": {"method": "Perturbation theory in r²SCAN+rVV10 by our DFT code, on one shifted k-point, with the ions' part from the harmonic modes at Γ. One soft mode can dominate that part in a cell, so these are medians over every cell.", "known_error": "These weren't checked against measurements, and defect levels in a quenched cell's gap can inflate them. In 99 chalcogenide cells the electronic constant was a median 6% above that of a method in VASP, and the static one 9%. In cells 2, 3 and 5, the program warned that the k-points may be too few for this response.", "electronic_dielectric_constant": 10.3, "static_dielectric_constant": 14.9, "mean_born_charges_e": {"Ge": 1.86, "Se": -1.62, "Si": 1.95, "Te": -1.01}}, "run_times": ["r²SCAN+rVV10 relaxation, perturbation theory with a field and Allen–Feldman sums in our DFT code, 6 runs (100 atoms): 1,001 to 2,520 s each on 16 vCPUs (AMD EPYC)."]}